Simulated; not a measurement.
{"formula": "Rb2KBiBr6", "space_group": "P2_1/c", "property": "effective masses", "method": {"name": "r²SCAN+rVV10 without spin–orbit coupling or phonons, as the bare bands' conductivity masses, averaged over each edge's carriers at 300 K", "program": "The DFT code and BoltzTraP2 26.3.1"}, "notes": ["A carrier's mass is the harmonic mean over directions.", "The distance to the next band is the least at one k-point, among the states within 0.1 eV of the edge.", "Spin–orbit coupling on its heavy atoms can change the masses markedly.", "Spin–orbit coupling splits a degenerate valence top, and can make the holes' density-of-states mass lighter.", "Coordinates of k are in the reciprocal axes of the conventional cell.", "The remaining notes are on the crystal's structure and ground state.", "Without spin–orbit coupling, the gap in r²SCAN+rVV10 of a compound of Pb, Bi or Po can be far wider than the real one, as it is in PbTe and Bi₂Te₃.", "With spin–orbit coupling a gap in r²SCAN+rVV10 is usually too narrow, so it needn't be nearer the real one than the gap without."], "caution": "Some of these results are doubtful; see the notes after them.", "structure": {"cell": {"a": 7.668, "b": 8.534, "c": 13.586, "beta": 123.29}, "sites": [["Rb", "4e", 0.2119, 0.093, 0.751], ["K", "2a", 0, 0, 0], ["Bi", "2d", 0.5, 0, 0.5], ["Br", "4e", 0.1368, 0.1719, 0.4469], ["Br", "4e", 0.2785, 0.7079, 0.4402], ["Br", "4e", 0.383, 0.0364, 0.2624]], "relaxed_in": "r²SCAN+rVV10", "starting_structure": "a calculated one from the Alexandria database"}, "values": {"electron_mass_mₑ": 1.7, "electron_masses_by_direction_mₑ": {"along b": 0.99, "at 8° from a": 2.1, "at 8° from the normal to the ab plane": 3.0}, "electron_density_of_states_mass_mₑ": 1.8, "effective_density_of_conduction_states_at_300_K_per_cm3": 6.1e+19, "conduction_bottom_at": "zone-boundary point k = (0.5, 0, 0)", "distance_to_the_next_conduction_band_eV": 0.0, "hole_mass_mₑ": 6.5, "hole_masses_by_direction_mₑ": {"at 4° from c": 5.5, "at 4° from the normal to the bc plane": 6.0, "along b": 8.9}, "hole_density_of_states_mass_mₑ": 6.5, "effective_density_of_valence_states_at_300_K_per_cm3": 4.1e+20, "valence_top_at": "zone-boundary point k = (0, 0.5, 0.5)", "distance_to_the_next_valence_band_eV": 0.0}, "ground_state": {"method": "r²SCAN+rVV10", "program": "dft", "energy_above_hull_meV_per_atom": 13, "magnetic_order": "none"}, "notes_on_the_results": {"notes": ["Two bands meet at the valence top, to within 5 meV."], "on_the_method": {"known_error": "We have no test on bands as narrow as its holes', whose masses depend strongly on the functional, and whose real carriers often hop as small polarons."}}, "run_times": {"this_property": ["r²SCAN+rVV10 single point with band energies, 5 runs (20 atoms, 18 k-points): from 19 s (bands at 25 k-points) to 81 s (bands at 187 k-points) on 16 vCPUs (Intel Xeon), summing to 4.3 min.", "BoltzTraP2, band interpolation and Boltzmann transport (20 atoms, 12 bands, 394 irreducible k-points): 4 s on 4 vCPUs (AMD EPYC).", "Together these used 69 vCPU-minutes."]}}